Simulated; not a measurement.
{"formula": "PtAlRhO6", "space_group": "P-31c", "property": "Bader charges", "method": {"name": "r²SCAN, with Bader's analysis of the density", "program": "our DFT code", "known_error": "In our tests on over 100 crystals, our DFT code's and VASP's mean charges of an element differed by 0.01 e in the median, and by about 0.3 e at most, in perchlorates, where our DFT code's match a calculation with all the electrons."}, "notes": ["A Bader charge is not an oxidation state: in a salt it's usually smaller, and in an alloy it also counts how the atoms share the space.", "Our own script averages the atoms' charges, and gives any maximum of the density on a bond between two like atoms of a non-metal or metalloid to those atoms.", "Electrons between the atoms, as in an electride, count as an atom's unless the density has a maximum there.", "The values leave out spin–orbit coupling.", "The remaining notes are on the crystal's structure and ground state.", "Without a U, r²SCAN can turn an insulating oxide or halide with moments into a metal.", "The magnetic orders were compared without spin–orbit coupling, which is strong on Rh, and can change which is lowest.", "r²SCAN can give a metal moments that are too large, or that the real one lacks, and can choose the wrong order."], "caution": "The crystal's structure or ground state is in some doubt; see the notes after the results.", "structure": {"cell": {"a": 4.939, "c": 8.368}, "sites": [["Pt", "2c", "1/3", "2/3", 0.25], ["Al", "2d", "2/3", "1/3", 0.25], ["Rh", "2b", 0, 0, 0], ["O", "12i", 0.0171, 0.347, 0.6275]], "relaxed_in": "r²SCAN", "starting_structure": "a calculated one from the Alexandria database"}, "values": {"mean_charges_e": {"Pt": 1.74, "Al": 2.59, "Rh": 1.76, "O": -1.02}, "mean_basin_volumes_Å3": {"Pt": 11.8, "Al": 3.1, "Rh": 10.7, "O": 10.5}}, "ground_state": {"method": "r²SCAN", "program": "our DFT code", "energy_above_hull_meV_per_atom": 81, "magnetic_order": "ferromagnetic"}, "notes_on_the_results": {"notes": ["The remaining notes are on the crystal's structure and ground state.", "The Rh ions lie on a symmetry axis and, by a rough count from the net moment, may have their d level partly filled, and no run started from a Jahn–Teller distortion that alternates from ion to ion. So r²SCAN could have missed a gap that needs such a distortion, or an order of the orbitals or charges."]}, "run_times": {"this_property": ["Our DFT code, r²SCAN single point with Bader charges (18 atoms, 600 k-points, spin-polarised): 19 s on 16 vCPUs (AMD EPYC)."]}}